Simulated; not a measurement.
{"subject": "Diffusion of one Pt adatom on bare NiSi(010), in the setting Pnma, whose b is the shortest axis", "series": ["Adatoms on bare NiSi(010), in the setting Pnma, whose b is the shortest axis, in which the adatom changes", "Pt adatoms on bare faces of compounds and semiconductors, in which the substrate changes"], "substrate": "The cell has Ni₄₀Si₄₀ and one adatom, in 10.18 × 11.09 Å at 90°, and is 22.1 Å high. The slab was cut from the bulk crystal, with 5 atomic layers. The lowest 2 are held at the bulk's places. Its lattice constants are r²SCAN+rVV10's. This five-layer slab takes a (1×2) distortion of up to 0.5 Å, which is calculated and not a measured one, and an adsorbate can change it. So a structure in which the slab's atoms have moved far can count some of that gain as binding. The clean slab was relaxed in each semilocal method, also from one random shake, which found nothing lower by over 0.02 eV.", "method": {"r²SCAN+rVV10": "Plane-wave PAW in the DFT code, with a cutoff of 570 eV (the middle of a smooth one), 3 × 3 k-points centred on Γ, Gaussian smearing of 0.15 eV extrapolated to zero, and a dipole correction. Sites and saddles were run without spin, unless a test of each found a lower magnetic state. Each site and saddle is converged to 0.03 eV/Å on DFT's own forces, and each saddle's DFT curvature along its path is negative or nearly zero, unless a doubt says otherwise. Forces had an SCF tolerance of 1e-6 eV an atom, which is looser than the default. Each energy had the default, and the program's search for lower electronic states.", "rev-vdW-DF2": "Converged in the same way in the same cell, with a cutoff of 420 eV. Its points began at r²SCAN+rVV10's, and it had no search of its own for other sites or paths.", "RPBE": "Converged in the same way in the same cell, with a cutoff of 420 eV. Its points began at r²SCAN+rVV10's, and it had no search of its own for other sites or paths.", "search": "The learned potential PET-OMat-S v1.0.0 and then PET-MAD-S v1.6.0, corrected to this case's 62 r²SCAN+rVV10 points, proposed the structures. From 25 unlike places it found 6 sites and traced 19 paths between sites. Exchange with the surface's atoms isn't covered. Every energy here is DFT's, but which sites a saddle joins, and the stability of each point in other directions, rest on that corrected potential.", "left_out": "The energies have no zero-point or thermal part, and no spin–orbit coupling. The cell is neutral, and the surface has no defects but those named."}, "known_errors": ["Against 87 measured barriers on flat faces, mostly of metals, r²SCAN+rVV10's median error is 26% (0.08 eV), more often too high than too low, which misses our mark of 20%. Between cases that share an adatom or a substrate and differ by over 0.1 eV, it has the right order in 169 of 186 pairs, with a mean error of 47% of the mean difference. The measurements have errors too, and those of different laboratories sometimes differ severalfold. Only 9 of them aren't on metals (Ge(001), Si(001), TiO2(110), graphene), and there the median error is 31% (0.09 eV), or 26% in PBEsol.", "Against 26 measured adsorption energies of metal atoms, nearly all on metals, r²SCAN+rVV10's median error is 26% (0.53 eV; always guessing the measured median gives 15%), and it binds too strongly in 21. That misses our mark of 10%.", "A harder search from other starts, begun on another potential, was made for 19 random cases of this sort (4 slower ones, on the less symmetric faces above all, had not ended, and may do worse). It changed 1 of 18 barriers by over 0.03 eV (+0.12 eV), and 3 more had a value in only one of the searches. Rearranged structures are only met by chance, and it met one over 0.1 eV below the usual search's lowest in 4 of those cases. In one its lowest site was 0.1 eV (3%) lower.", "Thicker or wider slabs of this sort weren't tried with an adatom."], "meanings": "An adsorption energy is from the clean slab and the free atom, and is negative where the atom binds. A barrier for hopping is the highest saddle on the lowest route that was found from the adatom's lowest site to a copy of it, less that site's energy. A structure counts as rearranged, and not as a site, if an atom of the slab has left its place, or if the adatom lies over 2 Å below where it would touch the slab from above (by covalent radii).", "doubts": ["Some of these results are doubtful; see the notes after them."], "energies_eV": {"barrier for hopping, in the easiest direction": {"r²SCAN+rVV10": 0.784, "rev-vdW-DF2": 0.648, "RPBE": 0.544}, "barrier for hopping, in any other direction": {"r²SCAN+rVV10": 2.439, "rev-vdW-DF2": 2.168, "RPBE": 2.018}, "adsorption energy": {"r²SCAN+rVV10": -7.113, "rev-vdW-DF2": -6.79, "RPBE": -5.848}}, "agreement_between_methods": ["The barrier for hopping spans 0.240 eV among these 3 methods, or 36% of their mean size.", "The adsorption energy spans 1.265 eV among these 3 methods, or 19% of their mean size.", "They agree on the sign of each energy that more than one of them gives."], "rates_per_second": {"about": "At 25, 100, 250 and 400 °C, for crossing one copy of that saddle from the site that its barrier counts from, by transition-state theory with no tunnelling or recrossing. Every method takes r²SCAN+rVV10's prefactors, which treat the adatom alone, on a held slab, as a quantum harmonic oscillator. The prefactors haven't been checked against measurements, and an error of 0.1 eV in a barrier changes a rate 49-fold at 25 °C and 5.6-fold at 400 °C.", "hopping, in the easiest direction": {"prefactor": "3.0e12, 3.0e12, 3.0e12, 3.0e12 (from vibrations of 3.3, 3.6 and 4.1 THz at the site, and 3.7 and 4.3 THz across the saddle)", "r²SCAN+rVV10": "1.7e-1, 7.8e1, 8.5e4, 4.1e6", "rev-vdW-DF2": "3.4e1, 5.4e3, 1.7e6, 4.2e7", "RPBE": "1.9e3, 1.4e5, 1.7e7, 2.6e8", "fastest_over_slowest": "1.1e4, 1.7e3, 2.1e2, 63"}, "hopping, in any other direction": {"prefactor": "4.2e12, 4.2e12, 4.2e12, 4.2e12 (from vibrations of 3.3, 3.6 and 4.1 THz at the site, and 2.7 and 4.5 THz across the saddle)", "r²SCAN+rVV10": "2.5e-29, 4.8e-21, 1.3e-11, 2.3e-6", "rev-vdW-DF2": "9.5e-25, 2.2e-17, 5.4e-9, 2.4e-4", "RPBE": "3.3e-22, 2.3e-15, 1.5e-7, 3.2e-3", "fastest_over_slowest": "1.3e7, 4.9e5, 1.1e4, 1.4e3"}}, "routes_in_r²SCAN+rVV10": {"barrier for hopping, in the easiest direction": "On the corrected potential the route has 4 moves, of 2.1, 1.6, 2.1 and 1.6 Å, and advances by (-5.1, 0.0) Å.", "barrier for hopping, in any other direction": "On the corrected potential the route has 5 moves, of 2.7, 2.9, 2.5, 3.0 and 2.1 Å, and advances by (5.1, 11.1) Å."}, "sites_and_saddles_in_r²SCAN+rVV10": {"lowest site": {"nearest_neighbours_A": "1 Si at 2.33, 1 Si at 2.35, 1 Si at 2.40, 1 Ni at 2.53, 1 Ni at 2.63, 1 Si at 2.69, 1 Ni at 2.73", "height_over_the_clean_slab's_outermost_atom_A": 0.58, "most_displaced_atom_of_the_slab": "Ni, by 0.41 Å", "adatom's_Bader_charge_e": -1.32, "adatom's_Hirshfeld_moment_muB": 0.0, "change_in_the_work_function_eV": 0.15, "atoms_around_the_adatom_A": "Pt 0.00 0.00 0.00; Si 0.29 2.26 -0.48; Si -2.28 -0.36 -0.45; Si -0.27 -1.13 -2.10; Ni 1.13 -2.22 -0.39; Ni 1.27 0.65 -2.21; Si 2.60 -0.49 -0.52; Ni -1.30 1.22 -2.07; Ni -1.33 -2.56 -0.63; Ni -1.43 3.67 -0.63; Si 2.12 2.82 -2.07"}, "saddle of the hop in the easiest direction": {"energy_over_the_lowest_site_eV": 0.784, "nearest_neighbours_A": "1 Si at 2.23, 1 Si at 2.25", "height_over_the_clean_slab's_outermost_atom_A": 1.5, "most_displaced_atom_of_the_slab": "Si, by 0.46 Å", "adatom's_Bader_charge_e": -1.24, "adatom's_Hirshfeld_moment_muB": 0.0, "change_in_the_work_function_eV": 0.03, "adatom's_rough_share_of_the_motion_along_the_path": 0.94, "atoms_around_the_adatom_A": "Pt 0.00 0.00 0.00; Si 1.08 1.21 -1.53; Si -1.47 -0.80 -1.50; Ni -0.66 2.65 -1.53; Ni 1.86 -2.20 -1.54; Ni -0.54 0.53 -3.22; Ni -0.67 -2.94 -1.60; Si 0.33 -1.65 -3.13; Ni 2.01 -0.12 -3.16; Si 3.62 -0.81 -1.52; Ni 1.90 3.32 -1.63"}, "saddle of the hop in another direction": {"energy_over_the_lowest_site_eV": 2.439, "nearest_neighbours_A": "1 Si at 2.30, 1 Ni at 2.41, 1 Ni at 2.45", "height_over_the_clean_slab's_outermost_atom_A": 1.67, "most_displaced_atom_of_the_slab": "Ni, by 0.96 Å, with its neighbours 1 Si at 2.25, 1 Si at 2.31, 1 Si at 2.37, 1 Ni at 2.45, 1 Pt at 2.45, 1 Si at 2.52, 1 Si at 2.54, 1 Ni at 2.57 Å", "adatom's_Bader_charge_e": -0.72, "adatom's_Hirshfeld_moment_muB": 0.0, "change_in_the_work_function_eV": -0.11, "adatom's_rough_share_of_the_motion_along_the_path": 0.6, "atoms_around_the_adatom_A": "Pt 0.00 0.00 0.00; Si 0.53 1.60 -1.57; Ni -1.34 0.47 -1.95; Ni 1.59 -0.68 -1.74; Si -1.70 -1.74 -1.48; Si -0.07 -0.70 -3.35; Si 0.73 -3.07 -1.69; Si 2.44 1.06 -3.10; Ni -3.67 -0.52 -1.74"}, "other site 1": {"energy_over_the_lowest_site_eV": 0.524, "nearest_neighbours_A": "1 Si at 2.26, 1 Si at 2.27, 1 Ni at 2.53", "height_over_the_clean_slab's_outermost_atom_A": 1.48, "most_displaced_atom_of_the_slab": "Si, by 0.49 Å", "adatom's_Bader_charge_e": -1.19, "adatom's_Hirshfeld_moment_muB": 0.0, "change_in_the_work_function_eV": 0.0, "atoms_around_the_adatom_A": "Pt 0.00 0.00 0.00; Si -0.91 -1.49 -1.43; Si 1.67 0.54 -1.44; Ni -0.10 2.02 -1.52; Ni 0.03 -0.14 -3.18; Si -1.63 1.40 -3.08; Si -3.43 0.53 -1.45; Si 0.90 -2.30 -3.07; Ni 2.47 2.65 -1.59; Ni -0.10 -3.63 -1.60; Ni -2.50 -0.79 -3.07; Ni -2.63 2.67 -1.54; Ni 2.57 -0.79 -3.07; Ni 2.46 -2.93 -1.57"}, "other site 2": {"energy_over_the_lowest_site_eV": 0.525, "nearest_neighbours_A": "1 Si at 2.26, 1 Si at 2.27, 1 Ni at 2.53", "height_over_the_clean_slab's_outermost_atom_A": 1.47, "most_displaced_atom_of_the_slab": "Si, by 0.45 Å", "adatom's_Bader_charge_e": -1.19, "adatom's_Hirshfeld_moment_muB": 0.0, "change_in_the_work_function_eV": 0.0, "atoms_around_the_adatom_A": "Pt 0.00 0.00 0.00; Si -0.91 -1.49 -1.43; Si 1.67 0.54 -1.44; Ni -0.10 2.02 -1.52; Ni 0.03 -0.14 -3.18; Si -1.63 1.40 -3.08; Si -3.43 0.53 -1.45; Si 0.90 -2.30 -3.07; Ni 2.47 2.65 -1.59; Ni -0.10 -3.62 -1.60; Ni -2.50 -0.79 -3.07; Ni -2.63 2.66 -1.54; Ni 2.57 -0.78 -3.07; Ni 2.46 -2.92 -1.57"}}, "clean_surface": {"work_function_eV": {"r²SCAN+rVV10": 4.83, "rev-vdW-DF2": 4.97, "RPBE": 4.65}, "top_layer's_d_band_centre_from_the_Fermi_level_eV": {"r²SCAN+rVV10": {"Ni": -1.93}}}, "free_atom": {"moment_muB": {"r²SCAN+rVV10": 2.0, "rev-vdW-DF2": 2.0, "RPBE": 2.0}, "has_fractional_occupations_in": ["rev-vdW-DF2"]}, "notes_on_the_results": {"doubts": ["At the saddle of the hop in the easiest direction an atom far from the adatom has moved by 0.4 Å, so its energy probably depends on the cell's size.", "At the saddle of the hop in another direction an atom far from the adatom has moved by 0.8 Å, so its energy probably depends on the cell's size.", "At the other site 1 an atom far from the adatom has moved by 0.4 Å, so its energy probably depends on the cell's size.", "At the other site 2 an atom far from the adatom has moved by 0.4 Å, so its energy probably depends on the cell's size."]}, "run_times": ["r²SCAN+rVV10 relaxation of a clean slab (80 atoms): 416 s on 16 vCPUs (AMD EPYC).", "search for sites and paths on the learned potential PET-OMat-S v1.0.0 (81 atoms): 1,272 s on 8 vCPUs (AMD EPYC).", "r²SCAN+rVV10 single points that steer the search in the DFT code, 16 runs (81 atoms): 155 to 559 s each on 16 vCPUs (AMD EPYC, AMD EPYC 9755, Intel Xeon, Intel Xeon 6975P-C).", "search for sites and paths on the learned potential PET-MAD-S v1.6.0, corrected to the DFT points so far, 6 runs (81 atoms): 334 to 2,403 s each on 8 vCPUs (AMD EPYC, Intel Xeon).", "search for sites and paths on the learned potential PET-MAD-S v1.6.0, corrected to the DFT points so far (81 atoms): 1,359 s on 16 vCPUs (AMD EPYC).", "r²SCAN+rVV10 points that settle a minimum, and its search for lower states, in the DFT code, 4 runs (81 atoms): 416 to 999 s each on 16 vCPUs (AMD EPYC, Intel Xeon, Intel Xeon 6975P-C).", "r²SCAN+rVV10 points that settle a saddle, and its search for lower states, in the DFT code, 5 runs (81 atoms): 699 to 1,204 s each on 16 vCPUs (AMD EPYC, Intel Xeon, Intel Xeon 6975P-C).", "r²SCAN+rVV10 single point of a clean slab, with the search for lower states, in the DFT code (80 atoms): 942 s on 16 vCPUs (Intel Xeon).", "r²SCAN+rVV10 states of a free atom in the DFT code (1 atoms): 323 s on 8 vCPUs (AMD EPYC).", "r²SCAN+rVV10 single points for the adatom's vibrations in the DFT code, 3 runs (81 atoms): 312 to 909 s each on 16 vCPUs (AMD EPYC, Intel Xeon).", "rev-vdW-DF2 relaxation of a clean slab, 2 runs (80 atoms): 69 to 359 s each on 16 vCPUs (AMD EPYC).", "rev-vdW-DF2 single point of a clean slab, with the search for lower states, in the DFT code (80 atoms): 268 s on 16 vCPUs (AMD EPYC).", "rev-vdW-DF2 states of a free atom in the DFT code (1 atoms): 41 s on 8 vCPUs (AMD EPYC).", "rev-vdW-DF2 points that settle a saddle, and its search for lower states, in the DFT code, 2 runs (81 atoms): 233 to 418 s each on 16 vCPUs (AMD EPYC, Intel Xeon).", "rev-vdW-DF2 points that settle a minimum, and its search for lower states, in the DFT code, 2 runs (81 atoms): 353 to 756 s each on 16 vCPUs (Intel Xeon).", "RPBE relaxation of a clean slab, 2 runs (80 atoms): 72 to 284 s each on 16 vCPUs (AMD EPYC).", "RPBE single point of a clean slab, with the search for lower states, in the DFT code (80 atoms): 242 s on 16 vCPUs (AMD EPYC).", "RPBE states of a free atom in the DFT code (1 atoms): 24 s on 8 vCPUs (AMD EPYC).", "RPBE points that settle a saddle, and its search for lower states, in the DFT code, 2 runs (81 atoms): 207 to 219 s each on 16 vCPUs (AMD EPYC).", "RPBE points that settle a minimum, and its search for lower states, in the DFT code, 2 runs (81 atoms): 219 to 363 s each on 16 vCPUs (AMD EPYC, Intel Xeon)."]}